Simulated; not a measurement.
{"formula": "La3FeWO6S3", "space_group": "P6_3/m", "property": "refractive index and optical absorption", "method": {"name": "r²SCAN by independent particles, moved to HSE06's gap, without excitons, local fields, phonons or spin–orbit coupling", "program": "dft", "known_error": "We have no test on magnets, and in our tests on 54 other crystals with direct gaps over 1.2 eV, it missed the refractive index measured below the gap by 3% on average."}, "notes": ["The onsets share the error of HSE06's gap. In our tests on 44 magnetic insulators of 3d metals, HSE06 missed the measured gap, mostly an edge of absorption, by 0.7 eV on average, and was usually too wide.", "The remaining notes are on the crystal's structure and ground state.", "r²SCAN can choose the wrong magnetic order, or give one to a crystal that really has none."], "caution": "Some of these results are doubtful; see the notes after them.", "values": {"refractive_index_at_long_wavelengths": 2.59, "electronic_permittivity": 6.75, "refractive_index_at_589_nm": 3.55, "refractive_index_at_589_nm_by_polarisation": {"across c": 2.85, "along c": 4.96}, "birefringence_at_long_wavelengths": 0.329, "birefringence_at_589_nm": 2.115, "abbe_number": null, "onset_of_direct_absorption_at_1_per_μm_eV": 2.08, "onset_above_band_gap_eV": 0.04, "onset_of_direct_absorption_at_10_per_μm_eV": 2.1, "direct_absorption_at_589_nm_per_μm": 12, "efficiency_of_an_ideal_solar_cell_0.5_μm_thick_by_direct_absorption_percent": 20.6}, "structure": {"cell": {"a": 9.465, "c": 5.545}, "sites": [["La", "6h", 0.4082, 0.089, 0.25], ["Fe", "2b", 0, 0, 0], ["W", "2c", "1/3", "2/3", 0.25], ["O", "12i", 0.1633, 0.5285, 0.0262], ["S", "6h", 0.045, 0.8171, 0.25]], "relaxed_in": "r²SCAN", "starting_structure": "a calculated one from the Open Quantum Materials Database"}, "ground_state": {"method": "r²SCAN", "program": "dft", "energy_above_hull_meV_per_atom": 0, "magnetic_order": "antiferromagnetic"}, "notes_on_the_results": {"notes": ["Every transition is moved up by 1.10 eV, which makes the least direct gap 2.08 eV, as in HSE06. The band gap in HSE06 is 2.04 eV, and without phonons nothing is absorbed between the two.", "The transition across r²SCAN's least direct gap, at L, is weak: its Kane energy 2|p|²/m is 0.21 eV, as a mean over polarisations (0.01 across c and 0.62 along c). That is summed over the 2 transitions within about 0.03 eV of the lowest. No transition at that point up to 3.0 eV higher has a mean Kane energy of 1 eV. But absorption is strong just above that gap, so the transition across the least direct gap doesn't describe the edge.", "Some polarisation reaches 1 per μm at 2.08 eV, and at 2.22 eV all of them do, a spread of 0.14 eV. By axis, it is first reached at 2.22 eV across c and 2.08 eV along c.", "Up to 9 eV, the mean ε₂, smoothed by 0.1 eV, has 7 peaks, of which the lowest in energy and the most prominent are 5.7 at 2.3 eV, 3.9 at 2.9 eV, 3.6 at 3.8 eV and 7.4 at 7.3 eV.", "Light of 589 nm lies above the direct gap, so the index there is the real part of a complex one, which we haven't tested and which can change fast with the wavelength. The mean index doesn't rise from 656 nm to 486, where it is 2.99 and 2.18, so it has no Abbe number.", "The mean indices, the absorption, its onsets and the efficiency are from n and k averaged over the three principal polarisations, whose permittivities are the eigenvalues of the complex tensor. The electronic permittivity is the mean of those eigenvalues in the static limit, and so needn't be the mean index squared. At 589 nm the three polarisations have indices of 2.85, 2.85 and 4.96, and coefficients 4πk/λ of 0.69, 0.69 and 34 per μm. Where the polarisations differ much, a real film or powder can be far from their mean, depending on its grains' size and orientation.", "Sunlight (AM1.5G) offers 13.7 mA/cm² above the band gap of 2.04 eV, of which a film 500 nm thick on a mirror, with no reflection at its front, absorbs 12.8. With only the radiative loss of a perfect absorber with that gap, a film's efficiency would be 20.6%. That is as uncertain as the absorption near the edge.", "The shift exceeds the gap that it corrects, so the strength of the absorption near the edge is uncertain. Where that absorption is strong, the index is uncertain too, even at long wavelengths. In a magnet one shift for all transitions is crude, and those within an ion's own shell, which colour many such crystals, are missing. If p, d or f levels of W form a band edge, spin–orbit coupling mixes them, which can brighten a weak or forbidden transition, though not one that parity forbids, and can shrink the spread between polarisations. r²SCAN misplaces the f levels of La, so the transitions from or to them are unreliable.", "The remaining notes are on the crystal's structure and ground state.", "Without a U, the gap in r²SCAN of a compound with moments on an open d shell can be several times too narrow."]}, "run_times": {"this_property": ["HSE06 single point with band energies (28 atoms, 36 k-points, bands at 3 k-points, spin-polarised): 2.2 min on 16 vCPUs (AMD EPYC).", "r²SCAN single point with independent-particle optics (28 atoms, 112 k-points, 299 bands, k·p interpolation between the k-points, spin-polarised): 1.9 min on 16 vCPUs (AMD EPYC).", "r²SCAN single point with independent-particle optics (28 atoms, 112 k-points, 1 k-point for the optics, 129 empty bands, spin-polarised): 60 s on 16 vCPUs (AMD EPYC).", "Together these used 81 vCPU-minutes."]}}